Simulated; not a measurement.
{"formula": "LiAgCuBr4", "space_group": "Imma", "property": "electric field gradients and quadrupole couplings", "method": {"name": "r²SCAN+U+rVV10 (U = 3 eV on Cu)", "program": "dft", "known_error": "In our tests on 74 crystals, none a known magnet or with a U, 83 quadrupole couplings lay typically 10% from the measured ones, but small ones can be far off, and in four salts with nearly degenerate d orbitals Fe's Mössbauer splittings were mostly 1.6 to 3 times too large."}, "notes": ["The gradients are for atoms at rest. Vzz is the tensor's principal value of largest size. A coupling is the size of eQVzz/h, for the isotope's tabulated quadrupole moment Q (Stone, IAEA, INDC(NDS)-0833, 2021). A site's number counts its element's sites in the structure's order.", "The gradients are those of the magnetic state, whose order, uneven filling of the orbitals or slight distortion can give a site a gradient or an asymmetry that the structure's symmetry forbids. Where it makes a site's atoms differ, the largest is given. An NQR line leaves out the hyperfine field of that order, which would split it.", "The remaining notes are on the crystal's structure and ground state.", "r²SCAN+U+rVV10 can choose the wrong magnetic order, or give one to a crystal that really has none."], "caution": "The crystal's structure or ground state is in some doubt; see the notes after the results.", "values": {"sites": {"Li": {"Vzz_1e21_V_per_m2": -0.1, "asymmetry": 0.24, "isotope": "7Li", "quadrupole_coupling_size_MHz": 0.096, "highest_NQR_line_MHz": 0.049}, "Ag": {"Vzz_1e21_V_per_m2": -4.84, "asymmetry": 0.7}, "Cu": {"Vzz_1e21_V_per_m2": 10.5, "asymmetry": 0.18, "Vzz_axis": "towards a neighbouring Br", "isotope": "63Cu", "quadrupole_coupling_size_MHz": 55.6, "highest_NQR_line_MHz": 27.9}, "Br1": {"Vzz_1e21_V_per_m2": 26.4, "asymmetry": 0.4, "isotope": "79Br", "quadrupole_coupling_size_MHz": 197, "highest_NQR_line_MHz": 101}, "Br2": {"Vzz_1e21_V_per_m2": -19.0, "asymmetry": 0.68, "isotope": "79Br", "quadrupole_coupling_size_MHz": 142, "highest_NQR_line_MHz": 76.3}}}, "structure": {"cell": {"a": 8.696, "b": 8.247, "c": 9.017}, "sites": [["Li", "4c", 0.25, 0.25, 0.25], ["Ag", "4e", 0, 0.25, 0.5784], ["Cu", "4a", 0, 0, 0], ["Br", "8h", 0, 0.0359, 0.2673], ["Br", "8i", 0.2019, 0.25, 0.9722]], "relaxed_in": "r²SCAN+U+rVV10 (U = 3 eV on Cu)", "starting_structure": "a calculated one from the Alexandria database"}, "ground_state": {"method": "r²SCAN+U+rVV10", "program": "dft", "energy_above_hull_meV_per_atom": 49, "magnetic_order": "antiferromagnetic"}, "notes_on_the_results": {"notes": ["By Löwdin's projections, Cu's d orbitals hold 9.60 electrons, and dxy + dx²−y² − (dxz + dyz)/2 − dz² is +0.36, with z along the axis of Vzz. These counts move charge from anions to cations, so they compare only between sites with like neighbours, and to about 0.03 electron. A positive imbalance makes Vzz more positive, but uneven p orbitals, which aren't counted, often outweigh it.", "At Li, Ag, Br1 and Br2, a coarser mesh of k-points may change the gradient by up to a quarter, or by 0.04 × 10²¹ V/m² where it is small.", "The remaining notes are on the crystal's structure and ground state.", "The crystal's relaxation moved far from the starting structure.", "The electrons with a U may settle in several states, and this is the lowest that a search found in this cell.", "The crystal comes out as a metal with its U, which suits insulators: a U favours moments, and an order of charges or orbitals that would open a gap can be missed."]}, "run_times": {"this_property": ["r²SCAN+U+rVV10 single point with electric field gradients, 2 runs (28 atoms, spin-polarised): 1.7 min (96 k-points) and 2.6 min (160 k-points) on 16 vCPUs (Intel Xeon).", "r²SCAN+U+rVV10 single point (28 atoms, 150 k-points, spin-polarised): 3.2 min on 16 vCPUs (Intel Xeon).", "Together these used 2.0 vCPU-hours."]}}